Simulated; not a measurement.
{"formula": "BaZnOTe", "space_group": "P6_3mc", "property": "electric field gradients and quadrupole couplings", "method": {"name": "r²SCAN+rVV10", "program": "dft", "known_error": "In our tests on 74 crystals, 83 quadrupole couplings of various elements lay typically 10% from the measured ones, and within 25% four times in five, though small ones can be far off."}, "notes": ["The gradients are for atoms at rest. Vzz is the tensor's principal value of largest size. A coupling is the size of eQVzz/h, for the isotope's tabulated quadrupole moment Q (Stone, IAEA, INDC(NDS)-0833, 2021).", "Spin–orbit coupling is left out, which can move the gradients at and beside Te. In our tests it moved some heavy elements' by next to nothing, and Bi's in Bi₂Se₃ by over half.", "The remaining notes are on the crystal's structure and ground state.", "The gap in r²SCAN+rVV10 is typically 20 to 30% too narrow, by our tests.", "With spin–orbit coupling a gap in r²SCAN+rVV10 is usually too narrow, so it needn't be nearer the real one than the gap without."], "values": {"sites": {"Ba": {"Vzz_1e21_V_per_m2": 12.8, "asymmetry": 0.0, "isotope": "137Ba", "quadrupole_coupling_size_MHz": 72.9, "highest_NQR_line_MHz": 36.5}, "Zn": {"Vzz_1e21_V_per_m2": -7.28, "asymmetry": 0.0, "Vzz_axis": "along c (towards a neighbouring O)", "isotope": "67Zn", "quadrupole_coupling_size_MHz": 21.5, "highest_NQR_line_MHz": 6.44}, "O": {"Vzz_1e21_V_per_m2": 5.93, "asymmetry": 0.0, "isotope": "17O", "quadrupole_coupling_size_MHz": 3.67, "highest_NQR_line_MHz": 1.1}, "Te": {"Vzz_1e21_V_per_m2": -13.2, "asymmetry": 0.0}}}, "structure": {"cell": {"a": 4.302, "c": 12.691}, "sites": [["Ba", "2b", "1/3", "2/3", 0], ["Zn", "2a", 0, 0, 0.2037], ["O", "2a", 0, 0, 0.0549], ["Te", "2b", "1/3", "2/3", 0.285]], "relaxed_in": "r²SCAN+rVV10", "starting_structure": "a calculated one, made by putting other elements into a structure from the Materials Project or the Crystallography Open Database and relaxing it with the learned potential PET-OMat"}, "ground_state": {"method": "r²SCAN+rVV10", "program": "dft", "energy_above_hull_meV_per_atom": 34, "magnetic_order": "none"}, "run_times": {"this_property": ["r²SCAN+rVV10 single point with electric field gradients (8 atoms, 243 k-points): 9 s on 4 vCPUs (AMD EPYC)."]}}